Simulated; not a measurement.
{"formula": "Mn3Co4Ge", "space_group": "I4/mmm", "property": "magnetic ground state among collinear orders", "method": {"name": "r²SCAN", "program": "dft", "known_error": "On metals of V to Ni other than oxides and halides in our tests, it told rightly whether a magnet has a net moment or is an antiferromagnet in 82 of 96, made strong magnets' net moments 14% too large on average, and gave moments to 13 of 22 that have no magnetic order. Its competing phases and elements may have used one too. Put on one zero, their energies agreed within 0.13 meV per atom in nine of ten, but about one magnetic run in fifty ended in another state."}, "notes": ["The moments are spins alone, and a site's is that within a sphere whose radius is about 0.4 of its atom's shortest bond.", "A label such as Mn1 counts that element's sites, in the structure's order.", "The polarisation is averaged over about 0.1 eV.", "Moments that are too large can reverse the polarisation's sign, as they do in iron.", "r²SCAN puts the magnetic metals Cr, Fe and Co too low in energy beside many of their compounds, so one that has been made can seem unstable, most of all where that element is among its competing phases.", "In our tests r²SCAN made most magnetic metals' net moments too large, a few by over half. A weak moment can be several times too large, and even a large one may not be real.", "r²SCAN's large moments on Mn made several metals' volumes over 5% too large in our tests."], "caution": "Some of these results are doubtful; see the notes after them.", "structure": {"cell": {"a": 4.016, "c": 11.394}, "sites": [["Mn", "2a", 0, 0, 0], ["Mn", "4e", 0, 0, 0.251], ["Co", "8g", 0, 0.5, 0.1255], ["Ge", "2b", 0, 0, 0.5]], "relaxed_in": "r²SCAN", "starting_structure": "a calculated one from the Alexandria database"}, "values": {"magnetic_order": "ferromagnetic", "kind_of_order_is_decided_in_this_method": true, "net_moment_μB_per_formula_unit": 13.02, "magnetisation_T": 1.65, "site_moments_μB": {"Mn1": 3.07, "Mn2": 3.09, "Co": 1.08, "Ge": -0.07}, "spin_polarisation_at_fermi_level_percent": 91, "list_of_orders": [{"order": "parallel spins", "energy_meV_per_magnetic_atom": 0}, {"order": "spins opposed in none of the Co–Mn2 pairs at 2.46 Å, all of the Co–Mn1 pairs at 2.47 Å and all of the Mn1–Mn2 pairs at 2.86 Å", "energy_meV_per_magnetic_atom": 129}, {"order": "spins opposed in half of the Co–Mn2 pairs at 2.46 Å, none of the Co–Mn1 pairs at 2.47 Å and all of the Mn1–Mn2 pairs at 2.86 Å", "energy_meV_per_magnetic_atom": 130}, {"order": "spins opposed in all of the Co–Mn2 pairs at 2.46 Å, none of the Co–Mn1 pairs at 2.47 Å and all of the Mn1–Mn2 pairs at 2.86 Å", "energy_meV_per_magnetic_atom": 298}]}, "ground_state": {"method": "r²SCAN", "program": "dft", "energy_above_hull_meV_per_atom": 37}, "notes_on_the_results": {"notes": ["By their coarse meshes of k-points, the list's energies can be several meV off.", "This is the lowest state found from 17 collinear starts. The list's distances and energies, per Mn or Co atom, are from rougher runs with fewer k-points, on the structure relaxed from parallel spins. With the two compared states relaxed and with the full k-points, the best other state (spins opposed in half of the Co–Mn2 pairs at 2.46 Å, none of Co–Mn1 at 2.47 Å and none of Mn1–Mn2 at 2.86 Å) lies 105 meV per Mn or Co atom higher. The list leaves out further states, from +139 up.", "The minority spin has a gap of 1.18 eV, with the Fermi level within 0.05 eV of its lower edge."]}}